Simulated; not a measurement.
{"molecule": "ZrCl3(NMe2)", "what": "The cross section and rate for the ionisation of trichloro(dimethylamido)zirconium by electrons, with its polarisability, in the gas", "formula": "C2H6Cl3NZr", "ligands": {"NMe2": "dimethylamido"}, "about": "Each species is calculated as one molecule in vacuum, in its lowest form found. Molecules are chosen to fill series, and some have never been made.", "series": ["The ions of MCl3(NMe2), in the gas", "The ions of Zr(NMe2)X3, in the gas", "The ions of ZrCl3X, in the gas", "The ions of ZrClₙ(NMe2), in the gas", "The ions of ZrCl₄₋ₙ(NMe2)ₙ, in the gas"], "method": {"structure": "The lowest form found of the neutral, a singlet, from starts that the learned potential OrbMol-v2 proposed. It was relaxed in ωB97X-D3(BJ), in PySCF.", "cross_section": "The binary-encounter-Bethe (BEB) model of Kim and Rudd (Phys. Rev. A 50, 3954), a formula with no fitted constant, on the binding and kinetic energies of Hartree–Fock orbitals from PySCF 2.15.1. Those are in def2-TZVP. The level with the largest share (99%) of the orbital that ωB97X-D3(BJ)'s ion lacks is moved to ωB97M-V's vertical ionisation energy, as is any that lies above that, and the others keep Hartree–Fock's energies, which are often too deep. The rates depend strongly on those levels, so they're rougher than the peak. It's the total over all the ions that a collision gives, but leaves out excitation followed by autoionisation. Orbitals of like energies are listed together. Atoms beyond Ne have that basis uncontracted, and SBKJC core potentials, after Huo and Kim (Chem. Phys. Lett. 319, 576). Ionisation from those cores is left out.", "on_G₀W₀'s_levels": "The same sum, on ωB97X-D3(BJ)'s orbitals in that basis, with their binding energies from PySCF's G₀W₀ (density-fitted, by analytic continuation), and with no level moved. Each estimates a band of the photoelectron spectrum, without spin–orbit coupling, though beyond about 20 eV a real band often breaks up into satellites. Levels that DFT puts deeper than 40 eV only keep DFT's energies, and are marked so. A level's make-up is Löwdin's, in the free atoms' orbitals.", "dipole_and_polarisability": "ωB97M-V without its VV10 term, in PySCF, with all electrons in x2c-TZVPPall and diffuse functions. The polarisability is the electronic part alone, from the dipole in small static fields."}, "checks_against_measurements": ["On 1 measured peak cross section of a transition metal's compound, BEB on Hartree–Fock's levels is off by 0.30 Å² (2.0%), but that is too few to judge. BEB on G₀W₀'s levels is off by 9.7%.", "The rates, and the cross sections away from the peak, aren't checked.", "On 23 measured first photoelectron bands of transition metals' compounds (mostly closed shells), G₀W₀ is off by a mean of 0.25 eV (2.6%) and at most 0.7 eV, which passes the limit of 5% that was set beforehand. Their deeper levels aren't checked.", "On 16 measured polarisabilities (of hydrides, halides, three metallocenes and OsO4), ωB97M-V is off by a mean of 0.31 Å³ (3.6%), which passes the limit of 6% that was set beforehand, as do its trends. It had no case like this one, so this counts as unchecked."], "vertical_ionisation_energy_eV": {"ωB97M-V": 9.23, "PBE0-D3(BJ)": 9.05, "r²SCAN-D4": 8.91, "B2GP-PLYP-D3(BJ)": 9.26, "CCSD(T)": 9.37}, "Hartree–Fock_orbitals_[binding_eV,kinetic_eV,electrons]": [[10.5, 39.0, 2, "moved to the ionisation energy"], [12.4, 23.4, 2], [12.6, 26.0, 2], [12.7, 23.2, 2], [12.9, 25.6, 2], [13.3, 22.3, 4], [13.7, 33.0, 2], [13.9, 25.8, 4], [14.3, 26.8, 2], [15.0, 32.6, 2], [15.6, 27.5, 2], [17.3, 34.2, 2], [17.7, 26.4, 2], [18.0, 29.7, 2], [23.2, 40.5, 2], [26.8, 37.0, 2], [29.1, 16.0, 6], [32.8, 47.8, 2], [43.4, 40.3, 6], [70.7, 27.8, 2], [307.0, 436.0, 4], [423.8, 601.9, 2]], "BEB_cross_section_Å²": {"10 eV": 0.109, "12 eV": 0.4, "15 eV": 2.14, "20 eV": 6.81, "30 eV": 13.3, "50 eV": 18.7, "70 eV": 19.9, "100 eV": 19.4, "200 eV": 15.3, "500 eV": 8.96, "1000 eV": 5.42}, "its_peak": {"eV": 74, "Å²": 19.9}, "BEB_rate_coefficient_for_Maxwellian_electrons_m³_per_s": {"kT = 2 eV": {"value": 3.5e-16, "with_the_methods'_highest_and_lowest_ionisation_energies": [3.3e-16, 3.9e-16]}, "kT = 3 eV": {"value": 3.2e-15, "with_the_methods'_highest_and_lowest_ionisation_energies": [3.1e-15, 3.4e-15]}, "kT = 5 eV": {"value": 2.3e-14, "with_the_methods'_highest_and_lowest_ionisation_energies": [2.3e-14, 2.4e-14]}, "kT = 10 eV": {"value": 1.3e-13, "with_the_methods'_highest_and_lowest_ionisation_energies": [1.3e-13, 1.3e-13]}}, "on_G₀W₀'s_levels": {"G₀W₀_levels_[binding_eV,kinetic_eV,electrons,make-up]": [[9.6, 39.9, 2, "58% N 2p"], [11.5, 23.7, 2, "99% Cl 3p"], [11.7, 27.6, 2, "80% Cl 3p"], [11.8, 23.6, 2, "93% Cl 3p"], [11.9, 26.4, 2, "83% Cl 3p"], [12.3, 23.1, 4, "83% Cl 3p"], [12.6, 32.5, 2, "42% Cl 3p"], [12.8, 25.8, 4, "80% Cl 3p"], [13.2, 27.7, 2, "70% Cl 3p"], [14.1, 32.9, 2, "49% C 2p, 31% H 1s"], [14.7, 28.1, 2, "59% C 2p, 37% H 1s"], [16.0, 35.4, 2, "46% C 2p, 29% N 2p"], [16.3, 26.8, 2, "51% C 2p, 24% H 1s"], [16.6, 29.8, 2, "47% C 2p, 23% H 1s"], [20.7, 41.6, 2, "32% H 1s, 23% C 2s"], [23.8, 38.2, 2, "47% C 2s, 30% H 1s"], [24.2, 16.0, 6, "90% Cl 3s"], [28.0, 48.4, 2, "41% N 2s, 26% C 2s"], [38.1, 40.2, 6, "96% Zr 4p"], [62.1, 27.8, 2, "97% Zr 4s", "DFT's"], [281.0, 435.5, 4, "99% C 1s", "DFT's"], [392.8, 601.4, 2, "100% N 1s", "DFT's"]], "BEB_cross_section_Å²": {"10 eV": 0.0507, "12 eV": 0.422, "15 eV": 3.27, "20 eV": 8.67, "30 eV": 15.9, "50 eV": 21.7, "70 eV": 22.7, "100 eV": 21.9, "200 eV": 17.1, "500 eV": 9.91, "1000 eV": 5.97}, "its_peak": {"eV": 71, "Å²": 22.7}, "BEB_rate_coefficient_for_Maxwellian_electrons_m³_per_s": {"kT = 2 eV": 4.6e-16, "kT = 3 eV": 4.3e-15, "kT = 5 eV": 3e-14, "kT = 10 eV": 1.6e-13}, "agreement": "Its first level, at 9.59 eV, is 4% above ωB97M-V's vertical ionisation energy. Its peak is 14% above that on Hartree–Fock's levels, and its rate at kT = 3 eV is 33% above theirs."}, "in_ωB97M-V": {"dipole_moment_D": 3.63, "mean_polarisability_Å³": 17.6}, "atoms_in_ωB97X-D3(BJ)_Å": "Zr 0.000 0.000 0.000; Cl -1.279 0.420 -1.928; Cl -0.425 1.651 1.619; Cl 2.278 -0.233 -0.470; C 0.015 -2.996 1.012; N -0.611 -1.716 0.742; C -2.027 -1.637 1.077; H 1.077 -2.963 0.731; H -0.473 -3.802 0.436; H -0.053 -3.249 2.086; H -2.430 -0.634 0.838; H -2.195 -1.802 2.155; H -2.619 -2.367 0.497", "run_times": ["ωB97X-D3(BJ) relaxations of a neutral species, with its vibrations, and its single points in four functionals and with spin–orbit coupling, and its ions at that structure, its Hartree–Fock orbitals and its dipole in small fields, in PySCF (13 atoms): 967 s on 8 vCPUs (AMD EPYC).", "ωB97X-D3(BJ) single points of a neutral and its cation, with the neutral's Hartree–Fock orbitals and G0W0 levels, in PySCF (13 atoms): 173 s on 8 vCPUs (Intel Xeon)."]}